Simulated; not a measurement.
{"formula": "Ra2LuTaO6", "space_group": "Fm-3m", "property": "electric field gradients and quadrupole couplings", "method": {"name": "r²SCAN", "program": "dft", "known_error": "In our tests on 74 crystals, 83 quadrupole couplings of various elements lay typically 10% from the measured ones, and within 25% four times in five, though small ones can be far off."}, "notes": ["The gradients are for atoms at rest. Vzz is the tensor's principal value of largest size. A coupling is the size of eQVzz/h, for the isotope's tabulated quadrupole moment Q (Stone, IAEA, INDC(NDS)-0833, 2021).", "Spin–orbit coupling is left out, which can move the gradients at and beside Lu and Ta. In our tests it moved some heavy elements' by next to nothing, and Bi's in Bi₂Se₃ by over half.", "The remaining notes are on the crystal's structure and ground state.", "Nearly all the compounds of Ra from which the hull is built are copies of like elements' compounds, so a missing competing phase is likelier than usual.", "In a wide-gap oxide of Ti, V, Nb, Ta, Mo or W, the gap in r²SCAN is typically 0 to 15% below the measured edge of absorption, by our tests.", "With spin–orbit coupling a gap in r²SCAN is usually too narrow, so it needn't be nearer the real one than the gap without."], "values": {"sites": {"Ra": {"Vzz_1e21_V_per_m2": 0.0}, "Lu": {"Vzz_1e21_V_per_m2": 0.0}, "Ta": {"Vzz_1e21_V_per_m2": 0.0}, "O": {"Vzz_1e21_V_per_m2": 0.54, "asymmetry": 0.0, "Vzz_axis": "along ⟨100⟩ (along its bonds to Lu and Ta)", "isotope": "17O", "quadrupole_coupling_size_MHz": 0.334, "highest_NQR_line_MHz": 0.1}}}, "structure": {"cell": {"a": 8.469}, "sites": [["Ra", "8c", 0.25, 0.25, 0.25], ["Lu", "4a", 0, 0, 0], ["Ta", "4b", 0.5, 0.5, 0.5], ["O", "24e", 0.263, 0, 0]], "relaxed_in": "r²SCAN", "starting_structure": "a guess, made by putting other elements into another crystal's structure, with its cell estimated from like compounds, by learned potentials and a fit to DFT's volumes"}, "ground_state": {"method": "r²SCAN", "program": "dft", "energy_above_hull_meV_per_atom": 0, "magnetic_order": "none"}, "notes_on_the_results": {"notes": ["Among the atoms of O, Vzz lies along 3 different directions.", "By Löwdin's projections, O's p orbital along the axis of Vzz holds 1.65 electrons, and the two across it 1.67 each on average. These counts move charge from anions to cations, so they compare only between sites with like neighbours, and to about 0.03 electron. In our tests an imbalance of under 0.2 electron followed the gradient poorly."]}, "run_times": {"this_property": ["r²SCAN single point with electric field gradients (10 atoms, 7×7×7 k-mesh): 14 s on 4 vCPUs (Intel Xeon).", "r²SCAN single point (10 atoms, 7×7×7 k-mesh): 17 s on 4 vCPUs (Intel Xeon).", "Together these used 2.1 vCPU-minutes."]}}